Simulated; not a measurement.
{"formula": "MgAg2Zn2", "space_group": "C2/m", "property": "plasma frequency and Fermi velocity", "method": {"name": "r²SCAN", "program": "The DFT code and BoltzTraP2 26.3.1", "known_error": "In our tests on 28 metals, its plasma frequencies missed the measured ones by 13% in the median and were mostly too high, most of all in the magnets Fe and FeSn, at 1.7 and 2.6 times the measured."}, "notes": ["BoltzTraP2 interpolated the bands from 1877 irreducible k-points. The sums over the Fermi surface are at 300 K, without spin–orbit coupling. The plasma frequency is Drude's, unscreened. All electrons are taken to have one mean free path λ, which isn't calculated. Correlations that make electrons heavier are left out."], "structure": {"cell": {"a": 8.663, "b": 4.144, "c": 6.156, "beta": 132.92}, "sites": [["Mg", "2a", 0, 0, 0], ["Ag", "4i", 0.4146, 0, 0.2052], ["Zn", "4i", 0.1931, 0, 0.6052]], "relaxed_in": "r²SCAN", "starting_structure": "a calculated one from the Alexandria database"}, "values": {"plasma_frequency_eV": 7.6, "rms_fermi_velocity_1e5_m_per_s": 12.2, "resistivity_times_mean_free_path_1e-16_ohm_m2": 10.9, "lowest_plasma_frequency_eV": 6.86, "highest_plasma_frequency_eV": 8.43, "resistivity_times_mean_free_path_along_best_axis_1e-16_ohm_m2": 9.08, "resistivity_times_mean_free_path_along_worst_axis_1e-16_ohm_m2": 12.8}, "ground_state": {"method": "r²SCAN", "program": "dft", "energy_above_hull_meV_per_atom": 36, "magnetic_order": "none"}, "notes_on_the_results": {"notes": ["The plasma frequency is 8.43 eV at 3° from a, 7.42 along b and 6.86 at 3° from the normal to the ab plane, with a root mean square of 7.60. On their own k-mesh, these sums have 0.24 states per eV and atom at the Fermi level.", "The resistivity times λ is 9.08 × 10⁻¹⁶ Ω m² along a, 11.4 along b and 12.8 normal to the ab plane, with a harmonic mean of 10.9."]}, "run_times": {"this_property": ["r²SCAN single point with band energies, 3 runs (5 atoms, 560 k-points): from 16 s (bands at 248 k-points) to 24 s (bands at 320 k-points) on 4 vCPUs (AMD EPYC), summing to 58 s.", "r²SCAN single point with band energies, 3 runs (5 atoms, 560 k-points): from 9 s (bands at 684 k-points) to 10 s (bands at 938 k-points) on 16 vCPUs (AMD EPYC), summing to 29 s.", "BoltzTraP2, band interpolation and Boltzmann transport, 3 runs (5 atoms, 4 bands): from 9 s (248 irreducible k-points) to 18 s (1,877 irreducible k-points) on 4 vCPUs (AMD EPYC), summing to 37 s.", "Together these used 14 vCPU-minutes."]}}